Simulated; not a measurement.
{"formula": "MgSiO3", "space_group": "C2/c", "property": "point defect", "of": {"defect": "N on O's site", "site": ["O", "8f", 0.1513, 0.4709, 0.8827]}, "method": {"name": "HSE06 supercell at one k-point, with the atoms held where r²SCAN left them after a search in PBEsol, and corrected for its size", "program": "VASP 6.6.1, with our DFT code for the band gap and the permittivities, and pydefect 0.10.1 for the correction", "known_error": "Only two deep acceptors' levels were checked, which were 0.06 and 0.13 eV deeper than measured."}, "notes": ["Only the nearest neighbours are listed, so longer bonds may be left out.", "The remaining notes are on the crystal's structure and ground state.", "The gap in r²SCAN is typically 20 to 30% too narrow, by our tests."], "caution": "Some of these results are doubtful; see the notes after them.", "structure": {"cell": {"a": 10.064, "b": 8.719, "c": 5.309, "beta": 112.5}, "sites": [["Mg", "4e", 0, 0.0976, 0.25], ["Mg", "4e", 0, 0.7378, 0.25], ["Si", "8f", 0.2081, 0.4097, 0.2039], ["O", "8f", 0.1183, 0.0931, 0.6647], ["O", "8f", 0.1222, 0.2521, 0.1579], ["O", "8f", 0.1513, 0.4709, 0.8827]], "relaxed_in": "r²SCAN", "starting_structure": "a calculated one from the Materials Project"}, "values": {"host_band_gap_eV": 6.58, "stable_charges": [1, 0, -1], "transition_levels": [{"charges": "+1/0", "above_valence_band_eV": 1.16, "below_conduction_band_eV": 5.42}, {"charges": "0/-1", "above_valence_band_eV": 2.68, "below_conduction_band_eV": 3.9}]}, "ground_state": {"method": "r²SCAN", "program": "our DFT code", "energy_above_hull_meV_per_atom": 7, "magnetic_order": "none"}, "notes_on_the_results": {"notes": ["Charges from +1 to −1 were calculated, in a supercell of 80 atoms whose images lie 10.1 Å apart. There, at one mean-value k-point, away from Γ, VASP relaxed eleven defect structures with PBEsol, and then, with r²SCAN, the best at each charge that the defect held. A relaxation stops, often at its first step in the second functional, once it is predicted to gain under 4 meV more in the first or 8 meV in the second, and that gain is counted. One that runs out of steps may have up to 50 meV left. The size correction (after Kumagai and Oba) uses a static permittivity of 6.0 to 7.0 by axis. Of three sites it is on the one that is lowest at a charge of −1, by 0.88 and 1.28 eV in PBEsol. Its other charges were started only there, and on another site its levels may differ.", "VASP then ran HSE06 on three of the defect's structures and on the perfect cell, with the atoms held. Those are the states that were stable in r²SCAN or might become so, and the hybrid hasn't tested any other charge. The valence-band top is the perfect cell's highest level, moved by r²SCAN's step from its k-point to the true top, and the gap of 6.6 eV is HSE06's by our DFT code.", "As the Fermi level rises through the gap, the defect's charge goes from +1 to 0, then −1. (+1/0) lies 1.16 eV above the valence-band top and 5.42 eV below the conduction-band bottom. (0/−1) lies 2.68 eV above the valence-band top and 3.90 eV below the conduction-band bottom.", "Counting from the valence-band top, the study from r²SCAN's energies, in the same gap, has (+1/0) at 0.95 eV; (0/−1) at 2.78 eV.", "At a charge of −1, it has 2 Si at 1.65 Å and 1 Mg at 2.09 Å, where O had 2 Si at 1.66 Å and 1 Mg at 2.30 Å. At a charge of 0, with one unpaired electron and 78% of the atoms' spin on one N, it has 2 Si at 1.72 to 1.75 Å and 1 Mg at 2.20 Å, where O had 2 Si at 1.66 Å and 1 Mg at 2.30 Å. At a charge of +1, it has 1 O at 1.56 Å, 2 Si at 1.79 to 1.85 Å and 1 Mg at 2.32 Å, where O had 2 Si at 1.66 Å and 1 Mg at 2.30 Å, and lies 0.7 Å off the site, and one O atom has moved 0.9 Å towards the defect's site.", "In the study in r²SCAN, the last hole at a charge of +1 is bound hardly more deeply, if at all, than one that traps itself in the perfect crystal, which gains 0.91 eV with its self-interaction avoided. So it may belong or pass to the host, and that charge may not be stable. HSE06 often makes so wide a gap too narrow, by a few tenths of an eV or, in the widest, by over 2 eV, so levels may lie further from one edge or both than is given, and one just inside the true gap may be missed.", "The remaining notes are on the crystal's structure and ground state.", "The crystal lies 7 meV per atom above another structure of this formula, a measured one (COD 1548551) in space group P2_1/c."]}, "run_times": {"this_property": ["Our DFT code, r²SCAN single point (20 atoms, 45 k-points): 10 s on 4 vCPUs (AMD EPYC 7R43).", "Our DFT code, HSE06 single point with band energies (20 atoms, 30 k-points, bands at 1 k-point): 41 s on 16 vCPUs (AMD EPYC).", "Our DFT code, r²SCAN single point with band energies (20 atoms, 100 k-points, bands at 4 k-points): 12 s on 4 vCPUs (AMD EPYC).", "Our DFT code, r²SCAN DFPT Γ-point phonons, permittivity and Born charges with their ground state (20 atoms, 45 k-points, further k-points of its own for the field's response): 2.0 min on 4 vCPUs (Intel Xeon Platinum 8488C).", "pydefect, finite-size charge corrections, 12 runs: 2 to 3 s each on 4 vCPUs, summing to 31 s.", "Its runs, timed or not, include those on the perfect crystal, and the semilocal search for the defect's structures."]}}